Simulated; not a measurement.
{"formula": "MgRh6Zn5", "space_group": "Immm", "property": "plasma frequency and Fermi velocity", "method": {"name": "r²SCAN", "program": "The DFT code and BoltzTraP2 26.3.1", "known_error": "In our tests on 28 metals, its plasma frequencies missed the measured ones by 13% in the median and were mostly too high, most of all in the magnets Fe and FeSn, at 1.7 and 2.6 times the measured."}, "notes": ["BoltzTraP2 interpolated the bands from 4232 irreducible k-points. The sums over the Fermi surface are at 300 K, without spin–orbit coupling. The plasma frequency is Drude's, unscreened. All electrons are taken to have one mean free path λ, which isn't calculated. Correlations that make electrons heavier are left out."], "structure": {"cell": {"a": 4.244, "b": 6.006, "c": 12.724}, "sites": [["Mg", "2a", 0, 0, 0], ["Rh", "4h", 0, 0.2409, 0.5], ["Rh", "8l", 0, 0.2546, 0.1696], ["Zn", "2d", 0.5, 0, 0.5], ["Zn", "4i", 0, 0, 0.3323], ["Zn", "4j", 0.5, 0, 0.1626]], "relaxed_in": "r²SCAN", "starting_structure": "a calculated one from the Alexandria database"}, "values": {"plasma_frequency_eV": 6.35, "rms_fermi_velocity_1e5_m_per_s": 6.65, "resistivity_times_mean_free_path_1e-16_ohm_m2": 8.42, "lowest_plasma_frequency_eV": 6.24, "highest_plasma_frequency_eV": 6.55, "resistivity_times_mean_free_path_along_best_axis_1e-16_ohm_m2": 8.02, "resistivity_times_mean_free_path_along_worst_axis_1e-16_ohm_m2": 8.71}, "ground_state": {"method": "r²SCAN", "program": "dft", "energy_above_hull_meV_per_atom": 0, "magnetic_order": "none"}, "notes_on_the_results": {"notes": ["The plasma frequency is 6.55 eV along a, 6.24 along c and 6.24 along b, with a root mean square of 6.35. On their own k-mesh, these sums have 0.47 states per eV and atom at the Fermi level.", "The resistivity times λ is 8.02 × 10⁻¹⁶ Ω m² along a, 8.55 along b and 8.71 along c, with a harmonic mean of 8.42."]}, "run_times": {"this_property": ["r²SCAN single point with band energies, 13 runs (12 atoms, 243 k-points): from 9 s (bands at 93 k-points) to 29 s (bands at 1,058 k-points) on 16 vCPUs (AMD EPYC), summing to 4.7 min.", "BoltzTraP2, band interpolation and Boltzmann transport, 4 runs (12 atoms, 10 bands): from 11 s (93 irreducible k-points) to 24 s (1,455 irreducible k-points) on 4 vCPUs (AMD EPYC), summing to 65 s.", "BoltzTraP2, band interpolation and Boltzmann transport (12 atoms, 10 bands, 4,232 irreducible k-points): 94 s on 32 vCPUs (AMD EPYC).", "Together these used 2.2 vCPU-hours."]}}